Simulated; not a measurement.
{"formula": "GdRh", "space_group": "Pm-3m", "property": "sound speeds, the Debye temperature, and rough estimates of the thermal conductivity", "method": {"name": "Christoffel's equation for sound, starting from the crystal as relaxed in r²SCAN+D3", "program": "dft", "run_in": "r²SCAN+D3", "by_quantity": ["Debye temperature, longitudinal speed of sound, transverse speed of sound: r²SCAN+D3, from the elastic constants"], "in_general": "The elastic constants, from strained cells in the ground state's own method, give the speeds and the Debye temperature. Cahill's model gives the conductivity of a glass, and Slack's formula a rough one for the crystal, with no scattering calculated and the anharmonicity guessed from Poisson's ratio. In our test on 51 measured crystals, with r²SCAN's elastic constants, Slack's was typically off by a factor of 2.6, either way. The ground state's own program gives the stresses. Our own scripts fit the elastic constants to them, and apply the published formulas."}, "values": {"longitudinal_sound_speed_of_a_polycrystal_in_km/s": 3.84, "shear_sound_speed_of_a_polycrystal_in_km/s": 1.76, "Debye_mean_of_the_sound_speeds_in_km/s": 1.98, "highest_sound_speed_in_any_direction_in_km/s": 3.85, "lowest_sound_speed_in_any_direction_in_km/s": 1.72, "acoustic_impedance_of_a_polycrystal_in_MRayl": 41.3, "Debye_temperature_from_the_elastic_constants_in_K": 217, "least_lattice_thermal_conductivity_at_300_K_by_Cahill's_model_in_W/(m_K)": 0.53, "lattice_thermal_conductivity_at_300_K_by_Slack's_formula_in_W/(m_K)": null}, "structure": {"cell": {"a": 3.424}, "sites": [["Gd", "1a", 0, 0, 0], ["Rh", "1b", 0.5, 0.5, 0.5]], "relaxed_in": "r²SCAN+D3", "starting_structure": "a measured one from the Crystallography Open Database"}, "notes_on_the_results": {"notes": ["Sound, from the elastic constants by the DFT code's r²SCAN+D3: in a polycrystal 3.84 km/s lengthwise and 1.76 in shear, from a bulk modulus of 114 GPa, a shear modulus of 33.1 GPa and a density of 10.76 g/cm³. Its acoustic impedance is 41.3 MRayl.", "The three waves' speeds in km/s are 3.82, 1.78 and 1.78 along a. Over all directions they range from 1.72 to 3.85.", "Debye temperature: 217 K, from a mean speed of 1.98 km/s, which is over the single crystal's directions and weights the slowest waves most.", "Cahill's model gives 0.53 W/(m K) at 300 K for the conductivity that its lattice would have as a glass, which is roughly the least that it could have.", "In r²SCAN+D3 it is a metal, whose electrons carry and scatter heat, so Slack's estimate is left out."]}, "run_times": {"this_calculation": ["r²SCAN+D3 relaxation in a fixed cell for the elastic constants, 3 runs (2 atoms, 24×24×24 k-mesh, spin-polarised, 1 step): 24 to 56 s each on 16 vCPUs, summing to 2.2 min."]}}